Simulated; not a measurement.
{"formula": "Ca2PdSi2", "space_group": "P4/mbm", "property": "plasma frequency and Fermi velocity", "method": {"name": "r²SCAN", "program": "The DFT code and BoltzTraP2 26.3.1", "known_error": "In our tests on 28 metals, its plasma frequencies missed the measured ones by 13% in the median and were mostly too high, most of all in the magnets Fe and FeSn, at 1.7 and 2.6 times the measured."}, "notes": ["BoltzTraP2 interpolated the bands from 660 irreducible k-points. The sums over the Fermi surface are at 300 K, without spin–orbit coupling. The plasma frequency is Drude's, unscreened. All electrons are taken to have one mean free path λ, which isn't calculated. Correlations that make electrons heavier are left out."], "caution": "The crystal's structure or ground state is in some doubt; see the notes after the results.", "values": {"plasma_frequency_eV": 2.74, "rms_fermi_velocity_1e5_m_per_s": 5.36, "resistivity_times_mean_free_path_1e-16_ohm_m2": 37.4, "lowest_plasma_frequency_eV": 1.74, "highest_plasma_frequency_eV": 3.13, "resistivity_times_mean_free_path_along_best_axis_1e-16_ohm_m2": 30.1, "resistivity_times_mean_free_path_along_worst_axis_1e-16_ohm_m2": 71.8}, "structure": {"cell": {"a": 6.611, "c": 4.64}, "sites": [["Ca", "4g", 0.1707, 0.6707, 0], ["Pd", "2b", 0, 0, 0.5], ["Si", "4h", 0.3664, 0.8664, 0.5]], "relaxed_in": "r²SCAN", "starting_structure": "a calculated one from the Alexandria database"}, "ground_state": {"method": "r²SCAN", "program": "dft", "energy_above_hull_meV_per_atom": 94, "magnetic_order": "none"}, "notes_on_the_results": {"notes": ["The plasma frequency is 3.13 eV in the ab plane and 1.74 along c, with a root mean square of 2.74. On their own k-mesh, these sums have 0.20 states per eV and atom at the Fermi level.", "The resistivity times λ is 30.1 × 10⁻¹⁶ Ω m² in the ab plane and 71.8 along c, with a harmonic mean of 37.4.", "The remaining notes are on the crystal's structure and ground state.", "Another structure of this formula, one from OQMD in space group C2/m, lies 69 meV per atom below the crystal."]}, "run_times": {"this_property": ["r²SCAN single point with band energies (10 atoms, 216 k-points, bands at 48 k-points): 31 s on 4 vCPUs (Intel Xeon).", "r²SCAN single point with band energies, 6 runs (10 atoms, 216 k-points): from 10 s (bands at 110 k-points) to 18 s (bands at 660 k-points) on 16 vCPUs (Intel Xeon), summing to 86 s.", "BoltzTraP2, band interpolation and Boltzmann transport, 4 runs (10 atoms, 6 bands): from 2 s (48 irreducible k-points) to 5 s (660 irreducible k-points) on 4 vCPUs (AMD EPYC), summing to 13 s.", "Together these used 26 vCPU-minutes."]}}